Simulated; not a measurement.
{"formula": "CuNi4Se8", "space_group": "F-43m", "property": "relaxed structure and formation energy", "method": {"name": "r²SCAN", "program": "dft", "known_error": "On compounds other than oxides and halides in our tests, it missed measured formation enthalpies by 0.06 eV per atom and volumes by 1.6% on average. Its competing phases and elements may have used any of our builds. Put on one zero, their energies agreed within 0.13 meV per atom in nine of ten, but about one magnetic run in fifty ended in another state."}, "notes": ["A learned potential took the relaxation's first steps, and DFT finished it. No distortion of lower symmetry was looked for, except any that an order of spins or orbitals brings, so the crystal may be unstable against one.", "The hull is built from a list of measured and predicted phases of these elements, in the same method. Most of those were relaxed by a learned potential and then loosely by DFT, which in a few left the potential's cell as it was.", "In our tests the cohesive energies of 22 transition metals missed by 0.4 eV per atom on average, and a compound carries its elements' errors in proportion.", "The states at the Fermi level are averaged over about 0.1 eV.", "A label such as Se1 counts that element's sites, in the structure's order.", "The formation energy is relative to fcc Cu, ferromagnetic fcc Ni and trigonal Se.", "Our list of phases has no other structure of this formula, so none was compared."], "caution": "Some of these results are doubtful; see the notes after them.", "values": {"formation_energy_eV_per_atom": -0.32, "energy_above_hull_meV_per_atom": 12, "cohesive_energy_eV_per_atom": 3.61, "band_gap_eV": 0.0, "states_at_fermi_level_per_eV_per_atom": 0.57, "unenhanced_sommerfeld_coefficient_mJ_per_K2_per_mol_of_atoms": 1.35, "density_g_per_cm3": 6.2, "volume_Å3_per_atom": 19.16, "magnetic_order": "ferromagnetic", "kind_of_order_is_decided_in_this_method": false, "net_moment_μB_per_formula_unit": 0.23, "dimensions_of_bonding": 3, "is_polar": false, "nearest_neighbours_Å": {"Cu–Se": 2.36, "Ni–Se": 2.37}, "neighbours": {"Cu": "4 Se at 2.36 Å [CuSe₄ tetrahedron]", "Ni": "6 Se (3 at 2.37 and 3 at 2.42 Å) [NiSe₆ octahedron, angles 83 to 95°]", "Se1": "1 Cu at 2.36 Å and 3 Ni at 2.42 Å", "Se2": "3 Ni at 2.37 Å"}, "shortest_distances_of_other_pairs_Å": {"Ni–Ni": 3.45}, "lowest_mixture_of_other_formulas": [{"formula": "CuNi2Se4", "space_group": "Fd-3m", "share_of_atoms": 0.538, "formation_energy_eV_per_atom": -0.337, "structure_is_from": "Alexandria"}, {"formula": "NiSe2", "space_group": "Pa-3", "share_of_atoms": 0.462, "formation_energy_eV_per_atom": -0.325, "structure_is_from": "the Materials Project"}], "energy_above_that_mixture_meV_per_atom": 12}, "structure": {"cell": {"a": 9.987}, "sites": [["Cu", "4a", 0, 0, 0], ["Ni", "16e", 0.3777, 0.3777, 0.3777], ["Se", "16e", 0.1363, 0.1363, 0.1363], ["Se", "16e", 0.6146, 0.6146, 0.6146]], "relaxed_in": "r²SCAN", "before_relaxation": {"source": "a calculated one from the Alexandria database", "space_group": "F-43m", "cell": {"a": 10.074}, "sites": [["Cu", "4a", 0, 0, 0], ["Ni", "16e", 0.3777, 0.3777, 0.3777], ["Se", "16e", 0.1369, 0.1369, 0.1369], ["Se", "16e", 0.6139, 0.6139, 0.6139]]}}, "notes_on_the_results": {"notes": ["Its moments are too faint for the states to be ranked, so the kind of order isn't decided.", "Through its 4 Se, Cu shares corners with 12 Ni. Through its 6 Se, Ni shares edges with 6 Ni, and corners with 3 Cu.", "The relaxed crystal is itself among the listed phases, one from Alexandria.", "DFT often gives a metal weak moments that the real one lacks, so this one's may not be real."]}, "run_times": {"relaxation_and_ground_state": ["The learned potential PET-OMat, first guess at the structure, which DFT may not use (13 atoms): 13 s on 4 vCPUs (Intel Xeon).", "r²SCAN single point, 12 runs: from 11 s (13 atoms, 5×5×5 k-mesh, light settings) to 3.5 min (13 atoms, 7×7×7 k-mesh, spin-polarised) on 4 vCPUs, summing to 12 min.", "r²SCAN relaxation (13 atoms, 6×6×6 k-mesh, spin-polarised, 5 steps): 35 s on 4 vCPUs (Intel Xeon 6975P-C).", "r²SCAN single point with band energies (13 atoms, 7×7×7 k-mesh, bands at 45 k-points, spin-polarised): 2.2 min on 4 vCPUs (Intel Xeon 6975P-C).", "Together these used 62 vCPU-minutes."]}}